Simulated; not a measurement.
{"formula": "BaTiO3", "space_group": "C222_1", "property": "point defect", "of": {"defect": "Nb on Ti's site", "site": ["Ti", "4a", 0.0271, 0, 0]}, "method": {"name": "DD-RSH-CAM supercell at one k-point, with the atoms held where r²SCAN left them after a search in PBEsol, and corrected for its size", "program": "Our DFT code for the hybrid's energies, with VASP 6.6.1 for the search and the defect's orbitals, our DFT code for the band gap and the permittivities, and pydefect 0.10.1 for the correction", "known_error": "Seventeen donors' levels were 0.19 eV from measured ones on average, but the six deeper than 0.1 eV were 0.4 off and the worst 1.7. Those checks against measurement, and any on this hybrid's levels in the notes, took its energies from VASP, and weren't repeated with our DFT code's, which are used here."}, "notes": ["Only the nearest neighbours are listed, so longer bonds may be left out.", "The remaining notes are on the crystal's structure and ground state.", "The crystal lies 6 meV per atom above another structure of this formula, a measured one (COD 9016624) in space group R3m.", "A real form can lie above another if it is made at high pressure or temperature. DFT can also misrank two forms, as r²SCAN puts rutile above anatase, and hcp Co above bcc.", "The gap in r²SCAN is typically 20 to 30% too narrow, by our tests."], "caution": "Some of these results are doubtful; see the notes after them.", "values": {"host_band_gap_eV": 4.65, "stable_charges": [1, 0], "further_charges_may_be_stable": true, "transition_levels": [{"charges": "+1/0", "above_valence_band_eV": 4.26, "below_conduction_band_eV": 0.39}]}, "structure": {"cell": {"a": 5.764, "b": 9.914, "c": 13.987}, "sites": [["Ba", "4b", 0, 0.0009, 0.25], ["Ba", "8c", 0.0146, 0.3343, 0.0966], ["Ti", "4a", 0.0271, 0, 0], ["Ti", "8c", 0.0237, 0.3314, 0.8461], ["O", "4b", 0, 0.5208, 0.25], ["O", "8c", 0.0004, 0.1644, 0.9196], ["O", "8c", 0.2244, 0.2557, 0.7532], ["O", "8c", 0.2473, 0.0822, 0.0806], ["O", "8c", 0.2489, 0.0844, 0.4191]], "relaxed_in": "r²SCAN", "starting_structure": "a calculated one from the Materials Project"}, "ground_state": {"method": "r²SCAN", "program": "our DFT code", "energy_above_hull_meV_per_atom": 6, "magnetic_order": "none"}, "notes_on_the_results": {"notes": ["Charges from +1 to −1 were calculated, in a supercell of 90 atoms whose images lie 9.9 Å apart. There, at one mean-value k-point, away from Γ, VASP relaxed eleven defect structures with PBEsol, and then, with r²SCAN, the best at each charge that the defect held. A relaxation stops, often at its first step in the second functional, once it is predicted to gain under 4 meV more in the first or 8 meV in the second, and that gain is counted. One that runs out of steps may have up to 50 meV left. The size correction (after Kumagai and Oba) uses a static permittivity taken as 29 to over 200 by axis. In our DFT code's perturbation theory with r²SCAN a polar vibration is too near zero in frequency to fix the permittivity, and that vibration is taken as real and very soft. Of two sites it is on the one that is lowest at a charge of +1, by 0.12 eV in PBEsol. Its other charges were started only there, and on another site its levels may differ.", "VASP then ran DD-RSH-CAM on two of the defect's structures and on the perfect cell, with the atoms held. Those are the states that were stable in r²SCAN or might become so, with any other spin that lay lowest in PBEsol but that neither of the two could hold, and the hybrid hasn't tested any other charge. The valence-band top is the perfect cell's highest level, moved by r²SCAN's step from its k-point to the true top, and the gap of 4.6 eV is DD-RSH-CAM's by our DFT code. DD-RSH-CAM's share of exact exchange falls from 100% at short range to 19% at long range, which is the inverse of the crystal's electronic permittivity, and is half way between at 0.3 Å. Where a band edge is made of d levels whose shell isn't full, DD-RSH-CAM's gap can be far too wide: by 1 to 3 eV in the monoxides from MnO to NiO (Liu et al., 2020, J. Phys.: Condens. Matter 32, 015502). In our tests it is 0.7 eV too wide in TiO₂, whose shell is empty, and in LiCoO₂, whose cobalt has no moment, it is 6.5 eV where HSE06 gives 4.2. Our DFT code then ran each of VASP's DD-RSH-CAM supercells again, with its own PAW files, starting from VASP's spins, and sought no other spin. The hybrid's energies and forces, the potentials for its size corrections and the perfect cell's levels are all our DFT code's. VASP's runs give only the shapes and heights of the defect's orbitals, which decide whether a state counts, and the atoms' shares of the spin.", "As the Fermi level rises through the gap, the defect's charge goes from +1 to 0. (+1/0) lies 4.26 eV above the valence-band top and 0.39 eV below the conduction-band bottom. No negative state was found to be stable in the gap (but no starting structure put a second electron into the first one's distortion).", "Counting from the valence-band top, the study from r²SCAN's energies, in HSE06's gap of 3.6 eV, has (+1/0) at 3.47 eV. That puts (+1/0) 0.13 eV below HSE06's conduction-band bottom. That study's energy at a charge of 0 isn't plain r²SCAN's, whose self-interaction tends to spread a carrier. The trapped electron's energy is taken from its orbital, as calculated in the same structure without that carrier. That study's figures are by VASP.", "At a charge of +1, it has 6 O at 1.97 to 2.06 Å, where Ti had 6 O at 1.88 to 2.12 Å. At a charge of 0, with one unpaired electron and 76% of the atoms' spin on two Ti, it has 6 O at 1.99 to 2.05 Å, where Ti had 6 O at 1.88 to 2.12 Å.", "At a charge of 0, DD-RSH-CAM leaves a force of 1.6 eV/Å, net of any in the perfect cell, on an atom, so that state might gain up to some tenths of an eV by relaxing.", "Where Nb has a partly filled d or f shell, its levels are less sure, since its structures and spins come from semilocal functionals, and a hybrid too can misplace such a shell. At a charge of −1 the extra electrons spread widely from each of the search's usual starting structures that settled in PBEsol, whose conduction band lies too low. So four distorted starting structures were relaxed again at a k-point where that band lies 0.19 eV higher. None gave a settled structure with those electrons localised in the gap. A DX centre isn't ruled out."]}, "run_times": {"this_property": ["Our DFT code, r²SCAN DFPT permittivity and Born charges with their ground state (30 atoms, 48 k-points, further k-points of its own for the field's response): 50 s on 16 vCPUs (AMD EPYC).", "Our DFT code, RPA@r²SCAN dielectric matrix at one q-point with its ground state (30 atoms, 3 k-points, 1,667 empty bands, 150 eV screening cutoff): 82 s on 16 vCPUs (AMD EPYC).", "Our DFT code, DD-RSH-CAM single point (30 atoms, 32 k-points): 3.5 min on 16 vCPUs (AMD EPYC).", "Our DFT code, r²SCAN single point (30 atoms, 24 k-points): 22 s on 4 vCPUs (AMD EPYC).", "Our DFT code, HSE06 single point (30 atoms, 32 k-points): 3.1 min on 16 vCPUs (AMD EPYC).", "Our DFT code, r²SCAN single point with band energies (30 atoms, 75 k-points, bands at 4 k-points): 14 s on 16 vCPUs (AMD EPYC).", "Our DFT code, r²SCAN DFPT Γ-point phonons, permittivity and Born charges with their ground state (30 atoms, 48 k-points, further k-points of its own for the field's response): 2.5 min on 16 vCPUs (AMD EPYC).", "Our DFT code, r²SCAN DFPT Γ-point phonons with their ground state (30 atoms, 192 k-points): 8.7 min on 16 vCPUs (AMD EPYC).", "pydefect, finite-size charge corrections, 19 runs: 2 to 5 s each on 4 vCPUs, summing to 66 s.", "Our DFT code, DD-RSH-CAM single point of a supercell, 3 runs (90 atoms, 1 k-point): from 11 min to 58 min (spin-polarised) on 4 vCPUs (Intel Xeon), summing to 84 min.", "Its runs, timed or not, include those on the perfect crystal, and the semilocal search for the defect's structures."]}}